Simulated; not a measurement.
{"formula": "CeO2", "space_group": "Fm-3m", "property": "the gap in a hybrid made for molecules, with unscreened exchange at long range", "method": {"name": "a long-range corrected hybrid, starting from the crystal as relaxed in r²SCAN", "program": "dft", "settings": {"hybrid": "CAM-B3LYP"}, "run_in": "CAM-B3LYP", "as_run": ["The DFT code calculated the crystal as relaxed in r²SCAN, with no atom moved, in CAM-B3LYP, which has 19% exact exchange at short range and 65% at long range, with parameters fitted to molecules."], "in_general": "CAM-B3LYP (Yanai et al., 2004) and LC-ωPBE (Vydrov and Scuseria, 2006) lack a crystal's screening. Spin–orbit coupling and zero-point motion are left out. Allowing for those, in our tests CAM-B3LYP's gaps were 1 to 3 eV too wide in semiconductors and main-group oxides, and LC-ωPBE's 4 to 5, reaching 5 and 7 with partly filled d shells. CAM-B3LYP was within about 1 eV in alkali halides and alkaline-earth fluorides. The DFT code gives the levels and the moments. Our own scripts find the band edges, taking levels between the k-mesh's points from a like hybrid of shorter range."}, "notes": ["The DFT code calculated the crystal as relaxed in r²SCAN, with no atom moved, in CAM-B3LYP, which has 19% exact exchange at short range and 65% at long range, with parameters fitted to molecules."], "values": {"band_gap_by_CAM-B3LYP_in_eV": 6.62}, "structure": {"cell": {"a": 5.438}, "sites": [["Ce", "4a", 0, 0, 0], ["O", "8c", 0.25, 0.25, 0.25]], "relaxed_in": "r²SCAN", "starting_structure": "a measured one from the Crystallography Open Database"}, "notes_on_the_results": {"notes": ["Band gap (CAM-B3LYP): 6.62 eV, indirect, from a point near k = (0.53, 0.53, 0) to L. The least direct gap is 6.81 eV, at a point near k = (0.56, 0.56, 0). r²SCAN's own gap is 2.20 eV, and its least direct gap is 2.30 eV. Here k is in the reciprocal axes of the conventional cell."]}, "run_times": {"this_calculation": ["CAM-B3LYP single point (3 atoms, 6×6×6 k-mesh): 36 s on 16 vCPUs (Intel Xeon).", "The DFT code, double-range-separated hybrid single point with band energies (3 atoms, 6×6×6 k-mesh, bands at 4 k-points): 46 s on 16 vCPUs (Intel Xeon).", "Together these used 22 vCPU-minutes."]}}